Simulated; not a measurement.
{"formula": "K3Y2BiS6", "space_group": "C2/m", "property": "refractive index and optical absorption", "method": {"name": "r²SCAN with spin–orbit coupling, by independent particles, with the shift that would give HSE06's gap without the coupling, and without excitons, local fields or phonons", "program": "dft", "known_error": "In our tests it missed 15 measured gaps of compounds of Tl, Pb or Bi by 0.4 eV on average, mostly too low, and eight refractive indices were 4% too high."}, "notes": ["Each transition is smeared by 0.1 eV, which limits how well an onset is placed.", "The remaining notes are on the crystal's structure and ground state.", "Without spin–orbit coupling, the gap in r²SCAN+rVV10 of a compound of Pb, Bi or Po can be far wider than the real one, as it is in PbTe and Bi₂Te₃.", "With spin–orbit coupling a gap in r²SCAN+rVV10 is usually too narrow, so it needn't be nearer the real one than the gap without."], "structure": {"cell": {"a": 7.032, "b": 12.176, "c": 7.635, "beta": 107.88}, "sites": [["K", "2a", 0, 0, 0], ["K", "4g", 0, 0.336, 0], ["Y", "4h", 0, 0.1669, 0.5], ["Bi", "2d", 0, 0.5, 0.5], ["S", "4i", 0.2278, 0, 0.7065], ["S", "8j", 0.2397, 0.3295, 0.7073]], "relaxed_in": "r²SCAN+rVV10", "starting_structure": "a calculated one from the Alexandria database"}, "values": {"refractive_index_at_long_wavelengths": 2.34, "electronic_permittivity": 5.49, "refractive_index_at_589_nm": 2.51, "refractive_index_at_589_nm_by_polarisation": {"perpendicular to the ab plane": 2.36, "along b": 2.58, "along a": 2.58}, "birefringence_at_long_wavelengths": 0.164, "birefringence_at_589_nm": 0.218, "abbe_number": 9.5, "onset_of_direct_absorption_at_1_per_μm_eV": 3.25, "onset_above_band_gap_eV": 0.03, "onset_of_direct_absorption_at_10_per_μm_eV": 3.25, "direct_absorption_at_589_nm_per_μm": 0, "efficiency_of_an_ideal_solar_cell_0.5_μm_thick_by_direct_absorption_percent": 2.5}, "ground_state": {"method": "r²SCAN+rVV10", "program": "dft", "energy_above_hull_meV_per_atom": 0, "magnetic_order": "none"}, "notes_on_the_results": {"notes": ["Every transition is moved up by 0.51 eV, which without the coupling would make the least direct gap 3.89 eV, as in HSE06. The coupling narrows r²SCAN's least direct gap by 0.64 eV, to 2.73 eV, which the shift makes 3.25 eV. It narrows r²SCAN's band gap by 0.35 eV, and the same change turns the 3.57 eV in HSE06 into 3.21 eV.", "Up to 10 eV, the mean ε₂, smoothed by 0.1 eV, has 5 peaks, of which the lowest in energy and the most prominent are 3.8 at 3.4 eV, 6.7 at 4.2 eV, 8.3 at 5.7 eV and 6.3 at 7.0 eV.", "Without the coupling, by the same functional and shift, absorption would reach 1 per μm at 3.89 eV, which is 0.32 eV above its band gap of 3.57 eV; the index at 589 nm would be 2.44; the Abbe number would be 13.4; a film's efficiency would be 0.1%."]}, "run_times": {"this_property": ["r²SCAN single point, 2 runs (12 atoms): 9 s (32 k-points) and 15 s (135 k-points) on 4 vCPUs (AMD EPYC).", "r²SCAN single point with band energies (12 atoms, 32 k-points, bands at 78 k-points): 7 s on 16 vCPUs (AMD EPYC).", "r²SCAN single point with band energies, 3 runs (12 atoms, 32 k-points): from 11 s (bands at 17 k-points) to 14 s (bands at 41 k-points) on 4 vCPUs (AMD EPYC), summing to 37 s.", "HSE06 single point with band energies (12 atoms, 3×3×3 k-mesh, bands at 8 k-points): 30 s on 16 vCPUs (Intel Xeon).", "r²SCAN+SOC single point with band energies (12 atoms, 32 k-points, with a search for the band edges over many further k-points): 9 s on 16 vCPUs (AMD EPYC).", "r²SCAN+SOC single point with independent-particle optics (12 atoms, 36 k-points, 972-point k-mesh for the optics, 234 bands): 4.7 min on 16 vCPUs (AMD EPYC).", "r²SCAN single point with independent-particle optics (12 atoms, 36 k-points, 972-point k-mesh for the optics, 117 bands): 38 s on 16 vCPUs (AMD EPYC).", "r²SCAN single point with independent-particle optics (12 atoms, 63 k-points, 117 bands, k·p interpolation between the k-points): 50 s on 4 vCPUs (AMD EPYC).", "Together these used 1.8 vCPU-hours."]}}